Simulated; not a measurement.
{"formula": "Sc3Zn2", "space_group": "P4/mmm", "property": "relaxed structure and formation energy", "method": {"name": "r²SCAN", "program": "dft", "known_error": "On alloys and other crystals with few anions or none in our tests, it missed measured formation enthalpies by 0.05 eV per atom and volumes by 1.5% on average. Its competing phases and elements may have used any of our builds. Put on one zero, their energies agreed within 0.13 meV per atom in nine of ten, but about one magnetic run in fifty ended in another state."}, "notes": ["A learned potential took the relaxation's first steps, and DFT finished it. No distortion of lower symmetry was looked for, except any that an order of spins or orbitals brings, so the crystal may be unstable against one.", "The hull is built from a list of measured and predicted phases of these elements, in the same method. Most of those were relaxed by a learned potential and then loosely by DFT, which in a few left the potential's cell as it was.", "In our tests the cohesive energies of 22 transition metals missed by 0.4 eV per atom on average, and a compound carries its elements' errors in proportion.", "The states at the Fermi level are averaged over about 0.1 eV.", "A label such as Sc1 counts that element's sites, in the structure's order.", "The formation energy is relative to hcp Sc (ferromagnetic in r²SCAN, unlike the real metal; the moments lower that metal by about 40 meV per Sc atom) and hcp Zn.", "Our list of phases has no other structure of this formula, so none was compared.", "r²SCAN can give a metal moments that are too large, or that the real one lacks, and can choose the wrong order."], "caution": "Some of these results are doubtful; see the notes after them.", "structure": {"cell": {"a": 3.329, "c": 17.935}, "sites": [["Sc", "1a", 0, 0, 0], ["Sc", "1d", 0.5, 0.5, 0.5], ["Sc", "2g", 0, 0, 0.1856], ["Sc", "2g", 0, 0, 0.3721], ["Zn", "2h", 0.5, 0.5, 0.0931], ["Zn", "2h", 0.5, 0.5, 0.2796]], "relaxed_in": "r²SCAN", "before_relaxation": {"source": "a calculated one from the Alexandria database", "space_group": "P4/mmm", "cell": {"a": 3.329, "c": 18.103}, "sites": [["Sc", "1a", 0, 0, 0], ["Sc", "1d", 0.5, 0.5, 0.5], ["Sc", "2g", 0, 0, 0.1866], ["Sc", "2g", 0, 0, 0.3733], ["Zn", "2h", 0.5, 0.5, 0.094], ["Zn", "2h", 0.5, 0.5, 0.2796]]}}, "values": {"formation_energy_eV_per_atom": -0.311, "energy_above_hull_meV_per_atom": 29, "cohesive_energy_eV_per_atom": 3.32, "band_gap_eV": 0.0, "states_at_fermi_level_per_eV_per_atom": 0.8, "unenhanced_sommerfeld_coefficient_mJ_per_K2_per_mol_of_atoms": 1.88, "density_g_per_cm3": 4.44, "volume_Å3_per_atom": 19.87, "magnetic_order": "ferromagnetic", "kind_of_order_is_decided_in_this_method": false, "net_moment_μB_per_formula_unit": 1.11, "dimensions_of_bonding": 3, "is_polar": false, "nearest_neighbours_Å": {"Sc–Zn": 2.88, "Sc–Sc": 3.29}, "neighbours": {"Sc1": "8 Zn at 2.89 Å and 6 Sc at 3.33 Å", "Sc2": "12 Sc (8 at 3.29 and 4 at 3.33 Å) [cuboctahedron]", "Sc3": "8 Zn (4 at 2.88 and 4 at 2.89 Å) and 6 Sc (5 at 3.33 and 1 at 3.34 Å)", "Sc4": "4 Zn at 2.88 Å and 9 Sc (4 at 3.29, 4 at 3.33 and 1 at 3.34 Å)", "Zn1": "8 Sc (4 at 2.88 and 4 at 2.89 Å) and 6 Zn (4 at 3.33 and 2 at 3.34 Å)", "Zn2": "8 Sc (4 at 2.88 and 4 at 2.89 Å) and 5 Zn (4 at 3.33 and 1 at 3.34 Å)"}, "lowest_mixture_of_other_formulas": [{"formula": "Sc2Zn", "space_group": "Pnma", "share_of_atoms": 0.6, "formation_energy_eV_per_atom": -0.295, "structure_is_from": "OQMD"}, {"formula": "ScZn", "space_group": "Pm-3m", "share_of_atoms": 0.4, "formation_energy_eV_per_atom": -0.407, "structure_is_from": "the Materials Project"}], "energy_above_that_mixture_meV_per_atom": 29}, "notes_on_the_results": {"notes": ["The relaxed crystal is itself among the listed phases, one from Alexandria.", "The magnetic order is undecided, since the lowest states are too close to rank with confidence."]}, "run_times": {"relaxation_and_ground_state": ["The learned potential PET-MAD, first guess at the structure, which DFT may not use (10 atoms): 11 s on 4 vCPUs (AMD EPYC).", "r²SCAN single point, 5 runs (10 atoms): from 10 s (288 k-points, light settings) to 67 s (288 k-points, spin-polarised, light settings) on 4 vCPUs (AMD EPYC), summing to 2.9 min.", "r²SCAN single point, 11 runs (spin-polarised): from 19 s to 2.1 min (both of those: 20 atoms, 144 k-points, light settings) on 16 vCPUs (AMD EPYC), summing to 8.8 min.", "r²SCAN relaxation, 2 runs (spin-polarised): 18 s (10 atoms, 196 k-points, 4 steps) and 94 s (40 atoms, 60 k-points, 6 steps) on 16 vCPUs (AMD EPYC).", "r²SCAN single point, 4 runs (20 atoms, 144 k-points, spin-polarised, light settings): 40 s to 7.7 min each on 16 vCPUs (AMD EPYC), summing to 14 min.", "r²SCAN single point with band energies (10 atoms, 512 k-points, bands at 126 k-points, spin-polarised): 29 s on 16 vCPUs (AMD EPYC).", "Together these used 6.9 vCPU-hours."]}}